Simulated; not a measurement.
{"formula": "CsTlMn2Br6", "space_group": "C2/c", "property": "magnetic ordering temperature, exchange couplings and magnons", "method": {"name": "r²SCAN+U+rVV10 (U = 1.7 eV on Mn) fit to collinear orders' energies, with a classical Monte Carlo", "program": "The DFT code and UppASD 6.0.2", "known_error": "On oxides and fluorides with a U it was mostly too low, and came within a quarter of the measured ordering temperature for 7 of 9 in our first test but only 1 of 11 in a second, where it gave 0.1 to 2 times the measured one, and it was far too high for a ferromagnetic iodide."}, "notes": ["These values belong to the calculated collinear order, which may well not be the real one, and another order would have others.", "The couplings are from the energies of collinear orders, with the relaxed crystal held. 22 runs were made, in cells of up to 40 atoms. The k-meshes have 6 to 12 points.", "The Curie–Weiss temperature is much rougher than an ordering temperature, and can have the wrong sign where couplings compete.", "A coupling's neighbours are the number of such pairs that an atom of its first site has, on average.", "With the same couplings, quantum spins S would have mean-field and Curie–Weiss temperatures (S + 1)/S times as large as these classical ones.", "With a U the couplings and magnons may still be too strong. Classical spins order too low, which can hide that in the temperature.", "The values leave out spin–orbit coupling.", "The remaining notes are on the crystal's structure and ground state.", "In our tests on five chlorides and bromides, the gap in r²SCAN with a U was up to 1.5 eV too narrow.", "With spin–orbit coupling a gap in r²SCAN+U+rVV10 is usually too narrow, so it needn't be nearer the real one than the gap without.", "r²SCAN+U+rVV10 can choose the wrong magnetic order, or give one to a crystal that really has none."], "caution": "Some of these results are doubtful; see the notes after them.", "structure": {"cell": {"a": 15.06, "b": 12.754, "c": 7.692, "beta": 107.68}, "sites": [["Cs", "4e", 0, 0.1999, 0.25], ["Tl", "4e", 0, 0.639, 0.25], ["Mn", "8f", 0.2193, 0.0837, 0.7528], ["Br", "8f", 0.1099, 0.4378, 0.1601], ["Br", "8f", 0.1306, 0.034, -0.0195], ["Br", "8f", 0.1852, 0.2699, 0.6749]], "relaxed_in": "r²SCAN+U+rVV10 (U = 1.7 eV on Mn)", "starting_structure": "a calculated one from the Alexandria database"}, "values": {"neel_temperature_K": 8.0, "mean_field_temperature_K": 49, "curie_weiss_temperature_K": -52, "model_keeps_the_order": null, "magnon_bandwidth_meV": null, "mean_spins_with_what_they_induce_μB": {"Mn": 5.0}, "chief_couplings": [{"pair": "Mn–Mn", "distance_Å": 4.4, "neighbours": 2, "spins": "opposed", "J_meV": -6.23}, {"pair": "Mn–Mn", "distance_Å": 5.58, "neighbours": 1, "spins": "opposed", "J_meV": -0.15}, {"pair": "Mn–Mn", "distance_Å": 6.01, "neighbours": 1, "spins": "opposed", "J_meV": -0.16}, {"pair": "Mn–Mn", "distance_Å": 6.45, "neighbours": 2, "spins": "parallel", "J_meV": -0.06}, {"pair": "Mn–Mn", "distance_Å": 6.59, "neighbours": 1, "spins": "opposed", "J_meV": -0.18}, {"pair": "Mn–Mn", "distance_Å": 7.69, "neighbours": 2, "spins": "parallel", "J_meV": -0.09}, {"pair": "Mn–Mn", "distance_Å": 8.42, "neighbours": 1, "spins": "parallel", "J_meV": -0.15}, {"pair": "Mn–Mn", "distance_Å": 8.47, "neighbours": 1, "spins": "opposed", "J_meV": -0.09}]}, "ground_state": {"method": "r²SCAN+U+rVV10", "program": "dft", "energy_above_hull_meV_per_atom": 96, "magnetic_order": "antiferromagnetic"}, "notes_on_the_results": {"notes": ["They are fitted to E = −Σ J e·e over pairs of unit vectors, so a positive J favours parallel spins. There are 12 couplings, out to 8.8 Å, which take in those of longer bonds. Of the couplings, 4 are too small to tell from none, and taken as none. The fit misses the energies by 0.06 meV per spin, where those energies span 13 meV per spin.", "All of one atom's couplings add up to: Mn +12.6 meV. In such a sum each counts as positive where it favours this order. In the model, parallel spins lie 13 meV per spin above this order, with the structure held.", "Cooled in UppASD, the model ends in a spiral or canted state, 0.01 meV per spin below this order. That gain is 0.1% of the cooled state's energy. In that state the Mn–Mn pairs at 8.42 Å that are parallel in this order have a mean cosine of −0.18, and the Mn–Mn pairs at 8.47 Å that are opposed in this order have a mean cosine of +0.18. The gain is under twice what the fit misses its own energies by, so it doesn't show which state is really lower.", "In a classical Monte Carlo (UppASD) the cooled state orders at 8.0 K, against 49 K in mean field. That state isn't the collinear order that was calculated, but is nearly level with it and has no net moment either, so its temperatures are taken for the crystal's. In one direction its order has next to no stiffness, since its layers or chains are hardly coupled or since couplings cancel, and a lone layer or chain of such spins never quite orders. So the Monte Carlo's figure is only an estimate: the temperature at which the order spreads across the finite sample that was simulated, or across one of its layers. Whether and where the real crystal orders would depend on its anisotropy and on quantum fluctuations, which are left out.", "The remaining notes are on the crystal's structure and ground state.", "The crystal's relaxation moved far from the starting structure.", "The ground state's band edges weren't searched for again with spin–orbit coupling, so its gap with that may be too wide."]}, "run_times": {"this_property": ["r²SCAN+U+rVV10 single point, 22 runs (spin-polarised): from 9 s (20 atoms, 12 k-points) to 42 s (40 atoms, 6 k-points) on 16 vCPUs, summing to 8.2 min.", "UppASD, classical Heisenberg Monte Carlo temperature scan with the model's ground state and spin waves (8 spins and 44 couplings per cell, supercells of some thousands of spins): 56 s on 16 vCPUs (AMD EPYC).", "Together these used 2.4 vCPU-hours."]}}